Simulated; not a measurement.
{"formula": "LaPt2Si2", "space_group": "P4/nmm", "property": "pair of antisites", "of": {"defect": "Pt and Si on each other's sites", "charge": 0}, "method": {"name": "r²SCAN supercell, relaxed in a fixed cell", "program": "dft", "known_error": "It wasn't checked against measurement; in our tests larger cells changed it by up to 0.52 eV, and may change it by more where the two atoms aren't neighbours or leave their sites."}, "notes": ["Two nearby atoms of unlike elements, from among La, Pt and Si, were exchanged in a supercell of 50 atoms that repeats every 9.6 Å, and all atoms were relaxed in the fixed cell.", "An element's sites are numbered in the order in which the structure lists them.", "The values leave out spin–orbit coupling."], "structure": {"origin_choice": 2, "cell": {"a": 4.311, "c": 9.848}, "sites": [["La", "2c", 0.25, 0.25, 0.2565], ["Pt", "2a", 0.75, 0.25, 0], ["Pt", "2c", 0.25, 0.25, 0.6198], ["Si", "2b", 0.75, 0.25, 0.5], ["Si", "2c", 0.25, 0.25, 0.8718]], "relaxed_in": "r²SCAN", "starting_structure": "a calculated one from the Materials Project"}, "values": {"energy_to_exchange_two_nearby_atoms_eV": 1.42}, "ground_state": {"method": "r²SCAN", "program": "dft", "energy_above_hull_meV_per_atom": 0, "magnetic_order": "none"}, "notes_on_the_results": {"notes": ["The cheapest pair that stays exchanged is Pt1–Si2 (2.50 Å), whose exchange takes 1.42 eV.", "The mean distance to the atoms that were nearest to each site goes from 2.50 to 2.51 Å with Si on Pt1's site (3 Si and 1 Pt, which end at 2.38 to 2.57 Å) and from 2.49 to 2.75 Å with Pt on Si2's site (1 Si and 4 Pt, which end at 2.38 to 2.88 Å). Those atoms are each site's nearest before the swap, and needn't be so afterwards. The only distance that shortens by 0.4 Å or more, to under 3.6 Å, is La–Pt, from 3.79 to 3.35 Å.", "The swap is set against the supercell relaxed without it, which lies 0.07 eV under the undistorted crystal. A learned potential (PET-OMat) gave DFT its first guesses, and found no other low minimum by pushing the atoms around this pair, leaving aside any in which it goes back. Also relaxed: Pt2–Si1 (2.46 Å), 0.45 eV higher; Pt2–Si2 (2.48 Å), 0.51 eV higher; Pt1–Si1 (4.92 Å), 1.05 eV higher; La–Pt1 (5.44 Å) from its first guess, 3.75 eV higher; La–Pt1 (5.44 Å) from a pushed guess, 3.78 eV higher. Part of that comparison is only on the relaxation's coarser k-points. La–Si2 (3.30 Å), La–Si1 (3.22 Å), La–Pt1 (3.32 Å) and La–Pt2 (3.28 Å) don't count, since on relaxing one of the two atoms goes back to its own site. Further pairs were relaxed only with that potential, which puts La–Si2 (3.79 Å), La–Si1 (5.38 Å) and La–Pt2 (3.58 Å) higher, though it can misrank them."]}, "run_times": {"this_property": ["The learned potential PET-OMat, relaxations of a supercell with an antisite pair, 2 runs (50 atoms): 40 s (10 defect positions) and 41 s (2 defect positions) on 16 vCPUs.", "r²SCAN relaxation in a fixed cell, 12 runs (50 atoms, 18 k-points): from 45 s (6 steps) to 3.0 min (22 steps) on 16 vCPUs, summing to 21 min.", "r²SCAN single point, 26 runs: from 35 s (10 atoms, 750 k-points) to 4.5 min (50 atoms, 150 k-points) on 16 vCPUs (AMD EPYC), summing to 39 min.", "r²SCAN single point (10 atoms, 90 k-points): 13 s on 4 vCPUs (AMD EPYC).", "Together these used 16 vCPU-hours.", "Its runs, timed or not, include those on the perfect crystal."]}}